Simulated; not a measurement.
{"formula": "TiW2Si6", "space_group": "C222", "property": "optical response and colour of a metal", "method": {"name": "r²SCAN", "program": "dft", "known_error": "In our tests on 21 metals, its reflectance near 633 nm missed the measured one by 4 percentage points in the median, but by 19 to 28 in copper, TiN and AuAl₂, and in an earlier test by 38 in VN."}, "notes": ["The spectrum is that of independent particles, without local fields or spin–orbit coupling. The free electrons' damping isn't calculated, but taken as 0.1 eV. The transitions between bands are smeared by 0.1 eV, and their lifetimes, which would smooth peaks and dips, are left out.", "A reflectance is a flat surface's at normal incidence, and the colour is that of its mirror reflection in daylight. They and ε are means over polarisations. The film is free-standing and has that mean ε, and the sunlight is AM1.5G. The sphere is far smaller than the wavelength, and a value for a range is a mean over photon energy.", "The lowest plasmon is taken as the first energy at which ε₁ rises through zero with an ε₂ under 2, or under 5 if that zero is sharp. The strongest peak of energy loss can lie far higher. Over 8 eV ε₁ often grazes zero, so the plasmon can be many eV wide, and another zero could have counted. Its energy hasn't been tested against measurement."], "structure": {"cell": {"a": 4.678, "b": 8.051, "c": 6.455}, "sites": [["Ti", "2a", 0, 0, 0], ["W", "4k", 0.25, 0.25, 0.6675], ["Si", "4g", 0, 0.3437, 0], ["Si", "8l", 0.2432, 0.4184, 0.3308]], "relaxed_in": "r²SCAN", "starting_structure": "a calculated one, made by putting other elements into a structure from the Materials Project or the Crystallography Open Database and relaxing it with the learned potential PET-OMat"}, "values": {"unscreened_plasma_energy_of_free_electrons_eV": 2.51, "least_unscreened_plasma_energy_over_polarisations_eV": 2.02, "polarisation_of_plasmon_and_onset": "along c", "lowest_plasmon_eV": 21.53, "interband_onset_eV": null, "reflectance_percent": {"450 nm": 51, "550 nm": 52, "633 nm": 51, "650 nm": 51}, "permittivity_at_633_nm": {"ε1": 23, "ε2": 21}, "interband_ε2": {"0.5 eV": 29, "0.75 eV": 29, "1 eV": 14, "1.25 eV": 8.9, "1.5 eV": 11, "2 eV": 21, "3 eV": 19, "5 eV": 24}, "colour_CIELAB": {"L*": 77, "a*": 0, "b*": 1, "C*": 1}, "sunlight_absorbed_by_an_opaque_piece_percent": 51, "daylight_through_a_10_nm_film_percent": 17, "width_of_hyperbolic_range_eV": 0.0, "absorption_of_a_small_sphere_in_water_um2_per_um3": {"400 to 700 nm": 7.1, "700 to 1350 nm": 2.7}, "mean_interband_ε2_from_800_to_2500_nm": 18}, "ground_state": {"method": "r²SCAN", "program": "dft", "energy_above_hull_meV_per_atom": 30, "magnetic_order": "none"}, "notes_on_the_results": {"notes": ["The free electrons' plasma energy is 2.51 eV (2.0 along a, 2.3 along b and 3.1 along c). The plasmon is given for light polarised along c, where the crystal conducts best. That polarisation's ε₁ first rises through zero at 0.50 eV, but with an ε₂ of 28 that is too damped to count as a plasmon. The lowest zero that is sharp, or has little loss, is the plasmon at 21.53 eV.", "Up to 8 eV, the mean ε₂ of the transitions between bands has local peaks of 24 at 2.2 eV and 24 at 5.1 eV. For light polarised along c, the ε₂ of the transitions between bands is already over 1 at 0.3 eV, the lowest energy that is looked at, so no onset is given. A clear window, in which it stays under 1 just above the plasmon, is looked for only where the plasmon lies under 5 eV.", "At 633 nm, depending on the polarisation, it reflects 52% along a, 52% along b and 50% along c, a contrast of 3 points by the unrounded values.", "Between 0.5 and 5 eV, a small sphere of it in water absorbs with its most prominent peak at 0.95 eV, where its cross-section for each volume is 4.1 μm² per μm³ and ε is 8.1 + 12i for the polarisation that absorbs most. By 5 eV that cross-section has risen further, to 20. The sphere's plasmon needs ε₁ near −3.5 and a small ε₂.", "From 5.27 eV to 5.68 eV, ε₁ is negative for one polarisation and positive for another, and that is the widest of several such stretches. But to count as hyperbolic it has to be larger in size than ε₂ in both, and no such range is 0.05 eV wide. Within that stretch it comes nearest at 5.39 eV, where ε is 2.4 + 23i along a, −0.34 + 23i along b and −2.8 + 25i along c."]}, "run_times": {"this_property": ["r²SCAN single point with independent-particle optics (9 atoms, 480 k-points, 240-point k-mesh for the optics, 87 bands, k·p interpolation between the k-points): 63 s on 4 vCPUs (AMD EPYC)."]}}